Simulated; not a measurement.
{"material": "AlN with In on 16.7% of the cation sites, as a (0001) film at 0% biaxial strain", "wanted": "its permittivity, stiffness and piezoelectric constants", "series": ["AlN with 8 X on cation sites, in a cell of 48 formula units, as a film at 0% strain: the element X changes", "AlN with n In on cation sites, in a cell of 48 formula units, as a film at 0% strain: the number n changes", "AlN with 8 In on cation sites, in a cell of 48 formula units, as a film: the strain changes"], "method": "Plane-wave PAW DFT in our DFT code, at 0 K, in a neutral periodic cell of 48 formula units, Al40In8N48, with a smooth cutoff centred at 570 eV (510 in HSE06). Structures were searched with the learned potential PET-MAD, and relaxed on the forces of r²SCAN+rVV10. The cations are in one fixed quasi-random arrangement. The film is a bulk cell with no surfaces, whose plane is held at this strain from the same composition's stress-free wurtzite phase (positive is tensile). Its height is free. Values in r²SCAN, PBEsol and LDA are each relaxed again in that functional, on its own lattice. Gaps are between the last filled and the first empty level on four k-points that include Γ, after a search for lower electronic states, and HSE06's are on the r²SCAN+rVV10 structures. Optical permittivities and Born charges are by perturbation theory, on k-points that our DFT code refines. The ions' harmonic response, the stiffness and the Berry phases are by finite differences on the k-point (¼, ¼, ¼).", "definitions": "Permittivities are relative and at fixed strain, stiffnesses are at fixed field, and piezoelectric constants are the proper ones. All are those of one domain, with no part from moving walls, hopping defects or a change of phase. Axis 3 is c, from a cation to the anion that it bonds along c, and the tensors are averaged about it. d33f = e33/C33 and e31f = e31 − e33·C13/C33 are a clamped film's, kt² = e33²/(e33² + ε₀·ε33·C33), and the sound speed is the longitudinal one at open circuit. Stiffnesses are the slopes of the stress in the strained state, and C13 is that of σ3. The effective polar frequency is that at which one vibration with all the Born charges' strength would give the ions' part of the permittivity. The shifts are means along axis 3, for a field or a strain along it, and linearity is tested only there. Coordinations are Hoppe's effective ones.", "known_errors": ["Mean errors of r²SCAN+rVV10 against measurements at room temperature, with marks that were set beforehand: undoped wurtzites' stiffness, 5% on 15 values (mark 10%); undoped wurtzites' piezoelectric constants, 17% on 6 values (mark 20%); undoped wurtzites' static permittivity, 8% on 5 values (mark 15%); AlScN's stiffness, 5% on 14 values (mark 10%) and 8% on 6 changes with doping (mark 50%); AlScN's piezoelectric constants e, 10% on 11 values (mark 20%) and 22% on 2 changes with doping (mark 50%); AlScN's piezoelectric constants d, 13% on 7 values (mark 30%); d33 in wurtzite alloys other than AlScN, 57% on 4 values (mark 30%), which misses; their gain in d33, 37% on 6 changes with doping (mark 50%); AlN alloys' coupling, 36% on 7 values (mark 30%) and 65% on 2 changes with doping (mark 50%), which misses; AlN alloys' sound speed, 6% on 5 values (mark 7%) and 20% on 3 changes with doping (mark 50%); AlN alloys' static permittivity, 19% on 8 values (mark 20%); wurtzites' optical permittivity, 12% on 11 values (mark 10%) and 37% on 5 changes with doping (mark 50%), which misses.", "For AlN and its alloys alone, the sizes were off by these amounts: static permittivity −35 to +15% (9 values); constants e −13 to +24% (14 values); constants d −22 to +28% (9 values); coupling −4 to +94% (7 values); stiffness −16 to +14% (19 values); optical permittivity −6 to −3% (3 values).", "Most alloys' measured values are films' or resonators', and laboratories differ by up to about half, so that error may not all be the method's. Strained films, GaN's piezoelectric constants and hosts other than AlN, GaN and ZnO weren't checked against measurements.", "Against denser k-meshes, in three alloys, the semilocal permittivities, stiffnesses and e33 moved by 0.2% at most, and the shears' e by under 2%.", "In 8 polar cells VASP, along our DFT code's patterns of shifts, differed on average by 12.6% in the ions' part of ε33, 1.2% in e33 and 0.3% in C33.", "In 12 nitride alloys, the standard deviation between two or three quasi-random arrangements was 0 to 8% in e33, 1 to 12% in d33f and 0 to 5% in ε33."], "phases": {"wurtzite": {"static_permittivity_33": {"r²SCAN+rVV10": 9.78, "r²SCAN": 9.82, "PBEsol": 10.43, "LDA": 10.12}, "static_permittivity_11": {"r²SCAN+rVV10": 8.4, "r²SCAN": 8.43, "PBEsol": 8.95, "LDA": 8.71}, "optical_permittivity_33": {"r²SCAN+rVV10": 4.79, "r²SCAN": 4.77, "PBEsol": 5.23, "LDA": 5.1}, "optical_permittivity_11": {"r²SCAN+rVV10": 4.58, "r²SCAN": 4.57, "PBEsol": 4.98, "LDA": 4.87}, "e33_C_per_m2": {"r²SCAN+rVV10": 1.37, "r²SCAN": 1.32, "PBEsol": 1.4, "LDA": 1.45}, "e31_C_per_m2": {"r²SCAN+rVV10": -0.6, "r²SCAN": -0.57, "PBEsol": -0.62, "LDA": -0.64}, "e15_C_per_m2": {"r²SCAN+rVV10": -0.36, "r²SCAN": -0.34, "PBEsol": -0.38, "LDA": -0.4}, "d33f_pm_per_V": {"r²SCAN+rVV10": 3.8, "r²SCAN": 3.68, "PBEsol": 4.15, "LDA": 4.1}, "e31f_C_per_m2": {"r²SCAN+rVV10": -1.0, "r²SCAN": -0.95, "PBEsol": -1.05, "LDA": -1.09}, "thickness_coupling_kt2_percent": {"r²SCAN+rVV10": 5.7, "r²SCAN": 5.3, "PBEsol": 5.9, "LDA": 6.2}, "C33_GPa": {"r²SCAN+rVV10": 361, "r²SCAN": 359, "PBEsol": 337, "LDA": 355}, "C11_GPa": {"r²SCAN+rVV10": 365, "r²SCAN": 363, "PBEsol": 340, "LDA": 357}, "C12_GPa": {"r²SCAN+rVV10": 135, "r²SCAN": 132, "PBEsol": 130, "LDA": 137}, "C13_GPa": {"r²SCAN+rVV10": 106, "r²SCAN": 104, "PBEsol": 104, "LDA": 110}, "C44_GPa": {"r²SCAN+rVV10": 104, "r²SCAN": 105, "PBEsol": 95, "LDA": 99}, "sound_speed_along_c_km_per_s": {"r²SCAN+rVV10": 9.6, "r²SCAN": 9.58, "PBEsol": 9.32, "LDA": 9.46}, "gap_eV": {"r²SCAN+rVV10": 3.42, "r²SCAN": 3.42, "PBEsol": 2.84, "LDA": 3.05, "HSE06": 4.2}, "lattice_constants_A": {"r²SCAN+rVV10": [3.172, 5.101], "r²SCAN": [3.177, 5.108], "PBEsol": [3.179, 5.112], "LDA": [3.153, 5.073]}, "what_explains_them_in_r²SCAN+rVV10": {"c_over_a": 1.608, "mean_u": 0.3806, "least_and_most_buckling_of_a_column_A": [0.4, 0.69], "volume_per_cation_site_A3": 22.22, "density_g_per_cm3": 4.156, "by_element": {"Al": {"coordination": 4.0, "bond_A": 1.9, "bader_charge_e": 2.5, "born_charge_11_33_e": [2.56, 2.69], "shift_against_N_pm_per_MV_per_cm": 0.21, "shift_against_N_pm_per_percent_of_strain": 0.81}, "In": {"coordination": 4.0, "bond_A": 2.115, "bader_charge_e": 1.55, "born_charge_11_33_e": [2.64, 2.88], "shift_against_N_pm_per_MV_per_cm": 0.29, "shift_against_N_pm_per_percent_of_strain": 1.66}, "N": {"coordination": 3.8, "bond_A": 1.918, "bader_charge_e": -2.34, "born_charge_11_33_e": [-2.57, -2.72]}}, "mean_stress_in_the_plane_GPa": 0.0, "effective_polar_frequency_11_33_per_cm": [631, 583], "ions'_part_of_the_permittivity_33": {"linear": 4.99, "between fields of ±1 MV/cm": 4.99}, "with_the_ions_clamped": {"e33_C_per_m2": -0.52, "C33_GPa": 450}, "ions'_part_of_e33_C_per_m2": {"linear": 1.89, "between strains of ±0.5%": 1.89}}, "second_code": {"method": "VASP 6.6.1, in r²SCAN+rVV10 at 600 eV on a shifted 2×2×2 k-mesh, from its own forces, stresses and Berry phases at our DFT code's structure, with the ions free only along our DFT code's patterns of shifts", "ions'_part_of_the_permittivity_33": {"our DFT code": 4.99, "VASP": 4.9}, "e33_C_per_m2": {"our DFT code": 1.37, "VASP": 1.39}, "C33_GPa": {"our DFT code": 361, "VASP": 362}}}}, "changes": {"from": "AlN with In on 16.7% of the cation sites, stress-free", "the wurtzite phase's static permittivity along c": {"r²SCAN+rVV10": 0.0, "r²SCAN": 0.0, "PBEsol": 0.0, "LDA": 0.0, "methods_agree_on_the_sign": "too close to tell"}, "the wurtzite phase's e33, in C/m²": {"r²SCAN+rVV10": 0.0, "r²SCAN": 0.0, "PBEsol": 0.0, "LDA": 0.0, "methods_agree_on_the_sign": "too close to tell"}, "the wurtzite phase's d33 with its plane clamped, in pm/V": {"r²SCAN+rVV10": 0.0, "r²SCAN": 0.01, "PBEsol": 0.01, "LDA": 0.0, "methods_agree_on_the_sign": "too close to tell"}, "the wurtzite phase's thickness coupling kt², in %": {"r²SCAN+rVV10": 0.0, "r²SCAN": 0.0, "PBEsol": 0.0, "LDA": 0.0, "methods_agree_on_the_sign": "too close to tell"}, "the wurtzite phase's C33, in GPa": {"r²SCAN+rVV10": 0, "r²SCAN": 0, "PBEsol": 0, "LDA": 0, "methods_agree_on_the_sign": "too close to tell"}}, "r²SCAN+rVV10_structure_of_the_wurtzite_phase": {"cell_A": [[9.516, 0.0, 0.0], [0.0, 10.988, 0.0], [0.0, 0.0, 10.202]], "fractional_positions": {"Al": "0.0019 0.0006 0.9991; 0.1641 0.2480 0.9989; 0.9993 0.1630 0.2479; 0.1620 0.4109 0.2464; 0.9955 0.0006 0.4992; 0.1602 0.2500 0.4983; 0.9986 0.1660 0.7488; 0.1593 0.4107 0.7542; 0.0034 0.5020 0.9957; 0.1613 0.7526 0.0015; 0.0022 0.6711 0.2489; 0.1611 0.9212 0.2455; 0.9973 0.5004 0.5048; 0.1569 0.7552 0.5003; 0.9973 0.6673 0.7498; 0.1595 0.9206 0.7541; 0.3298 0.9997 0.9996; 0.4995 0.2498 0.0040; 0.3305 0.1695 0.2452; 0.5026 0.4067 0.2472; 0.5042 0.2463 0.4948; 0.3304 0.1637 0.7528; 0.3295 0.4943 0.0071; 0.4994 0.7510 0.9977; 0.5009 0.9235 0.2520; 0.5073 0.7545 0.5071; 0.5016 0.9201 0.7510; 0.8345 0.2511 0.9947; 0.6691 0.1633 0.2537; 0.6728 0.9988 0.4999; 0.8343 0.2484 0.5043; 0.6685 0.1645 0.7452; 0.8379 0.4172 0.7508; 0.6665 0.5004 0.9971; 0.8399 0.7493 0.9958; 0.8390 0.9183 0.2532; 0.6726 0.4996 0.5073; 0.8360 0.7497 0.5048; 0.6738 0.6711 0.7513; 0.8380 0.9161 0.7459", "In": "0.3305 0.0018 0.4985; 0.5034 0.4080 0.7528; 0.3309 0.6694 0.2460; 0.3311 0.4960 0.4918; 0.3291 0.6724 0.7531; 0.6690 0.0005 0.9996; 0.8382 0.4138 0.2506; 0.6696 0.6709 0.2516", "N": "0.9986 0.0024 0.1866; 0.1616 0.2471 0.1860; 0.9969 0.1648 0.4383; 0.1435 0.4088 0.4312; 0.9990 0.0037 0.6870; 0.1646 0.2469 0.6889; 0.9995 0.1657 0.9366; 0.1650 0.4129 0.9414; 0.0165 0.5109 0.1810; 0.1508 0.7621 0.1844; 0.9979 0.6641 0.4389; 0.1474 0.9131 0.4305; 0.0017 0.5007 0.6928; 0.1462 0.7624 0.6857; 0.0025 0.6654 0.9357; 0.1651 0.9176 0.9414; 0.3315 0.0029 0.1918; 0.5030 0.2419 0.1907; 0.3306 0.1857 0.4306; 0.5217 0.4092 0.4354; 0.3295 0.9977 0.7068; 0.4981 0.2279 0.6795; 0.3331 0.1676 0.9421; 0.4976 0.4160 0.9588; 0.3327 0.4802 0.1947; 0.5017 0.7710 0.1779; 0.3332 0.6873 0.4570; 0.5164 0.9123 0.4369; 0.3162 0.4901 0.6969; 0.5167 0.7592 0.6910; 0.3298 0.6635 0.9646; 0.4846 0.9111 0.9340; 0.6706 0.9994 0.2076; 0.8333 0.2327 0.1810; 0.6713 0.1647 0.4415; 0.8344 0.4149 0.4591; 0.6707 0.9990 0.6910; 0.8339 0.2504 0.6916; 0.6650 0.1835 0.9302; 0.8360 0.4185 0.9406; 0.6532 0.4930 0.1789; 0.8499 0.7598 0.1820; 0.6690 0.6652 0.4593; 0.8351 0.9137 0.4422; 0.6818 0.5078 0.6922; 0.8365 0.7514 0.6908; 0.6684 0.6682 0.9405; 0.8507 0.9097 0.9308"}}, "run_times": ["one phase's search with PET-MAD, and its r²SCAN+rVV10 relaxations in our DFT code (96 atoms): 136 s on 4 vCPUs (AMD EPYC).", "one phase's search with PET-MAD, and its r²SCAN+rVV10 relaxations in our DFT code (96 atoms): 100 s on 8 vCPUs (AMD EPYC).", "one phase's r²SCAN+rVV10 relaxations in our DFT code as a clamped film, with starts and steps from PET-MAD (96 atoms): 148 s on 8 vCPUs (AMD EPYC).", "r²SCAN+rVV10 relaxations and responses to fields and strains, for 1 phase, in our DFT code (96 atoms): 47 s on one H200.", "the phases relaxed again in r²SCAN, in our DFT code, with steps from PET-MAD (96 atoms): 87 s on 8 vCPUs (AMD EPYC).", "r²SCAN relaxations and responses to fields and strains, for 1 phase, in our DFT code (96 atoms): 30 s on one H200.", "the phases relaxed again in PBEsol, in our DFT code, with steps from PET-MAD (96 atoms): 68 s on 8 vCPUs (AMD EPYC).", "PBEsol relaxations and responses to fields and strains, for 1 phase, in our DFT code (96 atoms): 28 s on one H200.", "the phases relaxed again in LDA, in our DFT code, with steps from PET-MAD (96 atoms): 72 s on 8 vCPUs (AMD EPYC).", "LDA relaxations and responses to fields and strains, for 1 phase, in our DFT code (96 atoms): 23 s on one H200.", "HSE06 single points in our DFT code, with a search for lower electronic states (96 atoms): 9 s on one H200."]}